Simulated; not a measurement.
{"material": "amorphous In₃₃Zn₂₉Ga₂₅Sn₁₃ oxide", "family": "amorphous oxide semiconductors", "design": {"base": "In", "second": "Zn", "second_percent": 29, "third": "Ga", "third_percent": 25, "fourth": "Sn", "fourth_percent": 13}, "nominal_atomic_percent": {"Ga": 10.33, "In": 13.64, "O": 58.68, "Sn": 5.37, "Zn": 11.98}, "method": "One cell of this glass, which learned potentials quenched from the melt and DFT then relaxed. One cell's values scatter about the glass's. Springs kept the hot anions from pairing. So fast a quench leaves more disorder than a real glass has, and the composition may really crystallise or unmix. VASP then calculated the cells in r²SCAN+rVV10 at one k-point, without spin. A cell counts as relaxed if no force is over 0.15 eV/Å. A learned potential proposes how the ions follow a strain or a field, and directions in which it slides are pinned. That can leave one cell's modulus a fifth too high. The moduli are Voigt's averages, an upper bound. Neighbours are counted within 1.32 times the cation's usual distance to its three nearest anions, and their means are over the cations. The mean bond length averages each kind of bond's median. The formation energy is from the elements' crystals and molecules, whose runs had their own cutoff and k-meshes, with no correction. The electrons' responses are plain r²SCAN's. ε∞ is from our DFT code, by perturbation theory on a 3×3×3 mesh, with the cells as VASP had relaxed them. The ions' part of κ is VASP's, with Born charges from a finite field at one k-point. The spectrum is VASP's, of independent electrons on a 3×3×3 mesh, with the empty bands raised by HSE06's shift. Tauc's line is fitted where α is 30,000 to 200,000 per cm, and no gap is given where it ends well below the cells' lowest transitions. The index is at 633 nm, from our DFT code's ε∞, with that spectrum's dispersion.", "check_against_measurements": {"summary": "Against measurements on dense films and bulk glasses of oxides and oxynitrides, this method's mean error, and its root-mean-square error in a change, were: density 1% low and 5% (45 cases); Young's modulus 18% low and 21% (29 cases); index 1% high and 3% (34 cases); dielectric constant κ 3% low and 37% (76 cases); Tauc gap 13% low and 23% (31 cases, and 1 with no value). Over amorphous materials of all sorts, they were 1% high and 2% for 50 bond lengths, and 1% high and 13% for 53 coordination numbers. No formation energy or thermal conductivity was compared. Those cases had ε∞ from VASP's finite field at one k-point, so the index and κ with our DFT code's ε∞ haven't been compared with measurements.", "properties": {"density": {"bar": "met", "least_change_taken_as_resolved": "12%"}, "Young's modulus": {"bar": "missed, with an error in a change of 21% (23% among films), against a bar of 11% and 64% for predicting no change", "least_change_taken_as_resolved": "26%"}, "refractive index": {"bar": "missed, with an error in a change of 4.1% among films, against a bar of 3.5% and 19% for predicting no change", "least_change_taken_as_resolved": "7%"}, "dielectric constant κ": {"bar": "missed, with an error in a change of 37% (45% among films), against a bar of 15% and 90% for predicting no change", "least_change_taken_as_resolved": "57%"}, "mean bond length": {"bar": "missed, with an error in a change of 2.7% among films, against a bar of 2% and 22% for predicting no change", "least_change_taken_as_resolved": "4%"}, "mean coordination number": {"bar": "missed, with an error in a change of 13% (15% among films), against a bar of 10% and 69% for predicting no change", "least_change_taken_as_resolved": "17%"}}}, "atoms_in_the_cell": {"Ga": 10, "In": 14, "O": 58, "Sn": 5, "Zn": 12}, "density_g_per_cm3": 6.284, "youngs_modulus_gpa": 114.022, "mean_coordination": 5.073, "mean_bond_length_angstrom": 2.052, "formation_energy_ev_per_atom": -1.798, "static_dielectric_constant": 16.125, "refractive_index": 2.128, "bulk_modulus_gpa": 108.417, "shear_modulus_gpa": 43.036, "electronic_dielectric_constant": 4.281, "hse06_gap_between_levels_at_gamma_ev": 2.239, "failures": [], "structure_from_the_learned_potential": {"cubic_cell_side_angstrom": 10.701, "positions_angstrom": {"Ga": [[1.992, 6.641, 7.06], [5.342, 8.921, 0.553], [5.698, 9.909, 6.029], [9.866, 5.327, 0.517], [7.977, 3.035, 10.092], [1.095, 3.923, 6.541], [8.358, 7.839, 6.19], [4.41, 3.839, 6.787], [5.331, 3.198, 1.259], [1.044, 5.022, 2.982]], "In": [[0.129, 2.139, 1.429], [5.205, 6.832, 6.53], [10.504, 9.839, 7.166], [9.001, 10.293, 3.965], [2.686, 3.435, 9.24], [0.494, 9.55, 1.029], [2.733, 0.674, 6.364], [6.679, 5.932, 0.944], [5.272, 0.85, 8.873], [3.314, 9.902, 3.472], [9.48, 4.848, 7.827], [3.011, 2.901, 3.908], [2.836, 9.032, 8.786], [2.523, 6.75, 0.702]], "O": [[4.551, 2.29, 10.388], [3.891, 2.306, 7.736], [6.534, 0.565, 7.204], [5.254, 6.359, 4.548], [5.467, 5.068, 7.584], [1.455, 0.17, 7.977], [4.763, 8.919, 4.688], [2.701, 4.96, 3.647], [7.747, 4.519, 3.473], [1.106, 8.187, 7.82], [1.665, 9.984, 4.821], [4.784, 3.504, 5.018], [4.213, 10.138, 7.263], [6.316, 2.16, 2.614], [6.938, 10.38, 4.461], [8.305, 5.967, 6.484], [9.27, 0.495, 8.467], [9.516, 3.479, 0.39], [8.003, 7.392, 4.337], [9.706, 0.722, 5.817], [8.002, 10.166, 1.776], [0.873, 5.513, 1.224], [3.63, 7.245, 7.848], [9.794, 5.931, 9.522], [3.232, 5.199, 10.109], [2.764, 4.713, 6.991], [7.462, 2.432, 5.354], [9.37, 8.762, 10.639], [5.161, 4.93, 2.007], [10.276, 8.953, 2.809], [0.69, 3.226, 8.256], [8.674, 6.268, 1.511], [1.7, 2.409, 5.543], [9.556, 1.467, 3.114], [6.681, 3.989, 0.159], [3.768, 10.479, 9.942], [10.249, 0.586, 0.186], [0.848, 3.186, 3.032], [9.989, 3.855, 5.552], [8.316, 3.185, 8.249], [6.355, 7.909, 1.797], [4.692, 10.286, 1.759], [1.716, 2.09, 10.582], [3.975, 0.968, 4.602], [2.228, 7.261, 5.35], [9.901, 8.762, 5.435], [7.203, 1.388, 10.151], [3.7, 2.47, 2.047], [2.387, 7.889, 2.721], [10.658, 6.234, 3.874], [1.396, 8.261, 10.427], [4.094, 7.806, 10.556], [6.587, 8.366, 6.786], [6.506, 6.657, 9.699], [1.916, 0.136, 1.929], [0.436, 5.678, 6.897], [8.971, 8.402, 7.898], [6.524, 9.599, 9.927]], "Sn": [[8.952, 5.492, 4.643], [8.369, 10.511, 10.42], [8.247, 1.578, 6.967], [3.29, 1.024, 0.737], [0.821, 8.165, 4.267]], "Zn": [[3.46, 6.679, 3.953], [8.512, 8.173, 1.757], [10.594, 2.182, 4.656], [4.73, 6.06, 9.263], [8.048, 2.633, 3.419], [6.395, 0.223, 2.507], [5.779, 1.776, 4.697], [5.818, 4.679, 3.816], [6.21, 7.959, 3.751], [7.294, 8.109, 8.84], [10.436, 7.718, 9.234], [0.37, 1.441, 9.073]]}}, "structure_relaxed_by_dft": {"cubic_cell_side_angstrom": 10.681, "positions_angstrom": {"Ga": [[2.026, 6.611, 7.044], [5.319, 8.927, 0.538], [5.65, 9.861, 6.005], [9.846, 5.311, 0.522], [7.96, 3.032, 10.074], [1.059, 3.926, 6.525], [8.355, 7.844, 6.16], [4.386, 3.785, 6.783], [5.304, 3.211, 1.251], [1.051, 5.024, 2.994]], "In": [[0.148, 2.123, 1.435], [5.381, 6.677, 6.615], [10.503, 9.815, 7.158], [8.98, 10.278, 3.955], [2.65, 3.439, 9.215], [0.496, 9.529, 1.009], [2.715, 0.683, 6.372], [6.673, 5.938, 0.942], [5.26, 0.844, 8.854], [3.29, 9.917, 3.453], [9.418, 4.87, 7.79], [2.995, 2.906, 3.905], [2.884, 8.97, 8.765], [2.537, 6.729, 0.745]], "O": [[4.538, 2.299, 10.35], [3.833, 2.252, 7.717], [6.485, 0.586, 7.162], [5.302, 6.339, 4.605], [5.497, 4.916, 7.662], [1.442, 0.173, 7.979], [4.733, 8.911, 4.613], [2.722, 4.979, 3.642], [7.713, 4.521, 3.423], [1.149, 8.163, 7.81], [1.644, 9.983, 4.814], [4.765, 3.491, 5.007], [4.185, 10.09, 7.25], [6.296, 2.169, 2.607], [6.916, 10.379, 4.458], [8.207, 5.958, 6.441], [9.221, 0.472, 8.442], [9.496, 3.459, 0.415], [8.008, 7.414, 4.287], [9.679, 0.719, 5.803], [7.982, 10.156, 1.774], [0.872, 5.513, 1.23], [3.702, 7.19, 7.804], [9.772, 5.913, 9.5], [3.189, 5.192, 10.1], [2.751, 4.695, 6.987], [7.453, 2.456, 5.335], [9.344, 8.736, 10.609], [5.12, 4.961, 1.989], [10.262, 8.95, 2.796], [0.667, 3.22, 8.243], [8.662, 6.259, 1.527], [1.68, 2.41, 5.54], [9.538, 1.461, 3.094], [6.668, 4.001, 0.159], [3.767, 10.443, 9.931], [10.226, 0.587, 0.177], [0.858, 3.182, 3.039], [9.95, 3.869, 5.516], [8.309, 3.177, 8.228], [6.334, 7.903, 1.78], [4.669, 10.288, 1.749], [1.707, 2.093, 10.562], [3.955, 0.969, 4.607], [2.213, 7.252, 5.336], [9.898, 8.754, 5.422], [7.171, 1.389, 10.134], [3.683, 2.472, 2.044], [2.398, 7.885, 2.715], [10.635, 6.236, 3.878], [1.415, 8.232, 10.415], [4.09, 7.777, 10.526], [6.591, 8.358, 6.761], [6.512, 6.634, 9.653], [1.891, 0.162, 1.926], [0.416, 5.69, 6.89], [8.991, 8.36, 7.876], [6.508, 9.589, 9.887]], "Sn": [[8.91, 5.498, 4.596], [8.352, 10.498, 10.4], [8.218, 1.577, 6.945], [3.28, 1.032, 0.724], [0.825, 8.158, 4.247]], "Zn": [[3.508, 6.695, 4.011], [8.504, 8.166, 1.77], [10.567, 2.17, 4.646], [4.711, 6.042, 9.288], [8.036, 2.636, 3.397], [6.369, 0.229, 2.508], [5.772, 1.756, 4.699], [5.783, 4.662, 3.794], [6.19, 7.949, 3.73], [7.339, 8.095, 8.849], [10.461, 7.686, 9.225], [0.34, 1.438, 9.057]]}}, "run_times": ["r²SCAN response to a field in our DFT code, 4 runs (99 to 102 atoms): 27 to 33 s each on one H100."]}